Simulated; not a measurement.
{"property": "capture of carriers at a defect's level", "host": "α-quartz SiO₂", "formula": "SiO2", "space_group": "P3_221", "defect": "C on a site of O next to Mg on a site of Si", "symbol": "C_O–Mg_Si", "level": "(+2/+1)", "method": "Every value is calculated by DFT, and not measured, in our plane-wave PAW DFT code. Each is under its method's name: the screened hybrid HSE06; DD-r²SCAN, which is r²SCAN with a share of 1/ε∞ = 0.417 of unscreened exact exchange; the middle-range hybrid HISS; or plain r²SCAN, whose gap is too narrow. The cell has 144 sites, on r²SCAN's lattice, with one mean-value k-point and smooth cutoffs centred on 510 eV (HSE06 and HISS) and 540 eV (DD-r²SCAN and r²SCAN). Each charge's start came from a search of many sites, shapes and spins in r²SCAN and HSE06, on an earlier build. HSE06 relaxed those starts. To find two states that a downhill path joins, one charge's structure is then given the other charge and relaxed. Each method relaxed both states at those spins, and followed each along the line through the minima, with closed shells kept unpolarised. Lower electronic states were searched for at both minima's structures, and not at the other points. The points take a looser SCF tolerance than the default, which moved a test's energy by under 0.2 meV. Where the carrier leaves its orbital on the defect, the difference of the two curves is extended as a straight line. Levels have Kumagai and Oba's correction (Phys. Rev. B 89, 195205), and count from that method's own band edges. The ions beyond the cell are added, as a second vibration that a point charge displaces, to the relaxation energies, Huang–Rhys factors, light, barriers and cross-sections. Cross-sections follow Alkauskas, Yan and Van de Walle (Phys. Rev. B 90, 075202), on each method's anharmonic curves. All take HSE06's electron–phonon coupling with the bands within 26 meV of the edge, uncorrected for the cell's charge, and a point charge's Sommerfeld factor at HSE06's harmonic mean mass. That analysis is by our own code. There is no spin–orbit coupling, dispersion term, vibrational entropy or narrowing of the gap by vibrations.", "lab_check": {"result": "This kind missed most of the marks that were set before it was compared with measurements. Only its levels passed. The figures are HSE06's, mostly for Si, Ge and GaN, and no gate oxide or silicon nitride was checked.", "levels": "Passed in HSE06 and DD-r²SCAN, and missed in the other two. 55 of 57 were found, and missed by 0.13 eV on average (10% of the gap), and by up to 0.67. DD-r²SCAN's missed by 0.13, HISS's by 0.18 and r²SCAN's by 0.28. Differences within a host missed by 0.14 eV, which is 90% of their mean size, though those over 0.2 eV had the right sign in 93% of pairs. The only three in oxides (Ga₂O₃ and ZnO) were all about 0.4 eV too shallow (34 to 71% of their depth). HSE06's gaps of GaN and AlN are 8% too narrow, and the other hybrids' 5 to 16% too wide. Oxides' gaps may be further off.", "relaxation_energies": "Missed. 20 were too large by 0.17 eV on average (53% of the measured mean), as an offset and not a factor, and the other hybrids' were larger still. In GaN about 0.07 eV of that comes from how the measured ones are defined. Changes within a host were good to 28%, and those over 0.1 eV had the right sign in 96% of pairs. Ten phonon energies were 37% too low, largely as they leave out the ions beyond the cell.", "light": "Missed. All 16 energies were too low, by 0.45 eV on average (17%; DD-r²SCAN's missed by 12% and HISS's by 11%) and by up to 1.3 in ZnO, though changes over 0.2 eV within a host all had the right sign. Ten widths in GaN were within 11% on average, but their order was unreliable.", "cross_sections": "Missed badly. 30 of 44 got a value. The 16 that release under three times their relaxation energy were off by a median factor of 10, and by up to 10⁵. The other 14 were off by a median factor of about 6,000, and by up to 10¹⁰ or more, nearly all too low, as were all 7 at attractive centres.", "barriers": "Missed. The cross-sections' own had a value for only 11, which missed by 0.02 eV on average, or as much as their size. Of the 16 classical barriers on the curves, 8 were under 0.1 eV, and the rest were 0.12 to 2.3 eV. So a high barrier or a small cross-section here doesn't show that the real capture is slow."}, "known_error": "A random sample, of 69 levels of 25 defects, was repeated in HSE06 in a cell about twice as large, at one k-point. In gaps over 2 eV the levels moved by 0.3% of the gap on average, the relaxation energies by 1.5% of their mean and the barriers by 5% of theirs. In narrower gaps those were 1.3%, 7% and 27%, the last mostly in a few cases. Cross-sections typically moved under twofold, but at worst by over 10⁵ (in Ge). By the later, fuller set of those repeats, about one in nine distances between the minima, and one in seven Huang–Rhys factors, moved by 10% or more. Searching 26 crossings in all coordinates changed their barriers by about 20% of their mean, and lowered 5 by over 0.1 eV. In a small cell, VASP's HSE06 repeated 172 sums of the two relaxation energies to 0.3% of their mean in the wider gaps, and to 0.5% in the narrower. In one more it ended in another electronic state, and was 55% higher. A barrier that rests on an extended curve is rough. Searching 61 defects again, with three times the random moves, found a lower state at 7 of their 183 stable charges (4%).", "definitions": "Q is the mass-weighted distance along the straight line from the higher charge's minimum (x = 0) to the lower's (x = 1). A charge's relaxation energy is its energy at the other's structure above its own minimum. Its phonon energy is from the cell's curvature along Q about that minimum, and its Huang–Rhys factor counts the phonons in its relaxation. A barrier on the curves is the least classical energy at which the two states meet, with the carrier at its band's edge. Tunnelling or a crossing off the line can make a real activation energy far lower, and a repulsive centre's field adds to it. Marcus's is (released − λ)²/4λ, for the mean relaxation energy λ, where the two are within twofold. A capture is inverted if it releases more than the final charge's relaxation energy. Light's energies are vertical ones, between the level and that band's edge. They're given where they lie in the gap and both charges keep the carrier on the defect, and don't show that it glows. A width is at half height, for a Gaussian. It takes one vibration along the line for all those in the cell, and so is narrower than they would give wherever soft and stiff ones both take part. A cross-section is for direct capture by many phonons alone, into one final structure, and is the coefficient over √(3kT/m), with the density-of-states mass. It leaves out capture through excited or hydrogen-like states, other vibrations, Auger capture and light, so a real one can be far larger. The carrier is taken to be in its band, though many oxides trap holes by themselves. A host's atom between the sites, with an empty site beside it, has sometimes just swung aside by about 1 Å, with its bonds whole. A small v is a vacancy.", "notes_with_values_in_HSE06_unless_they_name_another_method": ["Some of these results are doubtful; see the notes after them."], "band_gap_eV": {"HSE06": 7.82, "DD-r²SCAN": 10.58, "HISS": 8.97, "r²SCAN": 6.61}, "level_above_valence_band_eV": {"HSE06": 4.35, "DD-r²SCAN": 5.96, "HISS": 5.17, "r²SCAN": 3.26}, "distance_between_the_minima_u½Å": {"HSE06": 14.32, "DD-r²SCAN": 15.2, "HISS": 14.95, "r²SCAN": 14.1}, "longest_move_of_an_atom_Å": {"HSE06": 1.69, "DD-r²SCAN": 1.65, "HISS": 1.71, "r²SCAN": 1.73}, "part_of_each_relaxation_energy_from_ions_beyond_the_cell_eV": 0.33, "states": [{"charge": 2, "net_spin_μB": 0, "structure_in_HSE06": "One C lies 0.48 Å from a 4-fold site of Si, with 3 O at 1.35 to 1.48 Å and 1 Si at 2.16 Å. One Mg lies between the sites, with 6 O at 1.99 to 2.30 Å. A 2-fold site of O is empty, 1.18 Å from the C and 3.75 Å from the Mg. Those two atoms are 2.76 Å apart.", "relaxation_energy_eV": {"HSE06": 3.3, "DD-r²SCAN": 3.71, "HISS": 3.57, "r²SCAN": 2.93}, "phonon_energy_meV": {"HSE06": 31, "DD-r²SCAN": 32, "HISS": 32, "r²SCAN": 30}, "Huang_Rhys_factor": {"HSE06": 97.0, "DD-r²SCAN": 110.0, "HISS": 100.0, "r²SCAN": 90.0}}, {"charge": 1, "net_spin_μB": 1, "structure_in_HSE06": "One O lies between the sites, with 1 C at 1.24 Å, 1 Mg at 2.06 Å, 3 O at 2.22 to 2.75 Å and 2 Si at 2.53 to 2.65 Å. One C lies 0.80 Å from a 2-fold site of O, with 2 O at 1.24 to 1.31 Å and 1 Si at 2.00 Å. One Mg lies between the sites, with 4 O at 1.85 to 2.18 Å. A 4-fold site of Si is empty, 1.30 Å from the O, 1.22 Å from the C and 1.92 Å from the Mg. A 2-fold site of O is empty, 1.51 Å from the O, 2.43 Å from the C and 1.51 Å from the Mg. The two empty sites are 1.61 Å apart.", "relaxation_is_a_rough_one_from_an_extended_curve_in": "HSE06, DD-r²SCAN, HISS and r²SCAN", "relaxation_energy_eV": {"HSE06": 3.11, "DD-r²SCAN": 4.08, "HISS": 3.87, "r²SCAN": 3.11}, "phonon_energy_meV": {"HSE06": 26, "DD-r²SCAN": 26, "HISS": 26, "r²SCAN": 26}, "Huang_Rhys_factor": {"HSE06": 110.0, "DD-r²SCAN": 150.0, "HISS": 140.0, "r²SCAN": 110.0}}], "electron_capture": {"reaction": "C_O–Mg_Si(+2) + e⁻ → C_O–Mg_Si(+1)", "centre": "attractive", "energy_released_eV": {"HSE06": 3.47, "DD-r²SCAN": 4.62, "HISS": 3.81, "r²SCAN": 3.35}, "barrier_rests_on_an_extended_curve_in": "HSE06, DD-r²SCAN, HISS and r²SCAN", "barrier_on_the_curves_eV": {"HSE06": 0.05, "DD-r²SCAN": 0.08, "HISS": 0.0, "r²SCAN": 0.02}, "Marcus's_barrier_eV": {"HSE06": 0.01, "DD-r²SCAN": 0.03, "HISS": 0.0, "r²SCAN": 0.01}, "absorbed_light_that_frees_the_carrier_eV": {"HSE06": 6.78, "DD-r²SCAN": 8.33, "HISS": 7.38, "r²SCAN": 6.28}, "doubts_on_the_cross_section": "A value over 8.7e-14 cm² passes what s-wave scattering allows at 300 K, so it only shows that the capture is very fast.", "direct_multiphonon_cross_section_at_300_K_cm²": {"HSE06": 1.7e-11, "HISS": 5.1e-11, "r²SCAN": 2.8e-11}, "its_range_among_the_hybrids_in_decades": 0.5, "in_HSE06": {"coupling_eV_per_u½Å": 0.054, "coupling_taken_at": "C_O–Mg_Si(+1)", "Sommerfeld_factor_at_300_K": 51.0, "coefficient_at_300_K_cm³_per_s": 0.00029, "cross_section_cm²": {"150 K": 3.2e-11, "450 K": 1.2e-11}, "its_activation_energy_near_300_K_eV": -0.02}}, "hole_capture": {"reaction": "C_O–Mg_Si(+1) + h⁺ → C_O–Mg_Si(+2)", "centre": "repulsive", "energy_released_eV": {"HSE06": 4.35, "DD-r²SCAN": 5.96, "HISS": 5.17, "r²SCAN": 3.26}, "barrier_on_the_curves_eV": {"DD-r²SCAN": "not found, as the level stops moving", "r²SCAN": 0.06}, "Marcus's_barrier_eV": {"HSE06": 0.1, "DD-r²SCAN": 0.27, "HISS": 0.14, "r²SCAN": 0.0}, "emitted_light_eV": {"HSE06": 1.05, "DD-r²SCAN": 2.25, "HISS": 1.6, "r²SCAN": 0.33}, "its_width_at_0_K_eV": {"HSE06": 0.5, "DD-r²SCAN": 0.5, "HISS": 0.5}, "doubts_on_the_cross_section": "In HSE06 and HISS the curves cross close to the minimum at which the coupling was taken, where a coupling that is linear in the move vanishes, so the cross-section may be off tenfold or more, mostly by being too small. A point charge overstates the repulsion of so heavy or weakly screened a carrier.", "direct_multiphonon_cross_section_at_300_K_cm²": {"HSE06": "under 1e-24", "HISS": "under 1e-24"}, "in_HSE06": {"coupling_eV_per_u½Å": 0.0094, "coupling_taken_at": "C_O–Mg_Si(+1)", "Sommerfeld_factor_at_300_K": 4.2e-10}}, "agreement_between_methods": {"the_level_lies": {"in the gap's upper half": "HSE06, DD-r²SCAN and HISS", "in the gap's lower half": "r²SCAN"}, "the_lower_barrier_on_the_curves_is": {"the electron's": "HSE06 and HISS", "neither, within 0.05 eV or both too high": "r²SCAN"}, "the_electron's_capture_is": {"inverted": "HSE06, DD-r²SCAN and r²SCAN", "not inverted": "HISS"}, "the_hole's_capture_is": {"inverted": "HSE06, DD-r²SCAN, HISS and r²SCAN"}, "range_of_λ_among_the_hybrids_as_percent_of_its_mean": 19}, "atoms_in_HSE06": {"orbital_that_takes_the_carrier": "By Löwdin's projections at x = 0.5 and one k-point, which can make like atoms differ, it has 37% on Si2 (mostly p), 23% on Mg1 (mostly s), 8% on O2 (mostly s), 7% on O7 (mostly p), 6% on C1 (mostly p) and 5% on O9 (mostly p), and 2% on the half of the atoms that is furthest from the defect.", "bonds_and_near_distances_that_change_most_Å_from_+2_to_+1": ["O6–Mg1 2.300 → 4.217", "O8–Mg1 3.742 → 2.106", "O5–Mg1 2.281 → 3.841", "O4–Mg1 2.051 → 3.281", "O3–C1 1.484 → 2.661", "O2–Si2 1.696 → 2.526"], "columns": "atom | place at x = 0, in Å from the defect's middle | move to x = 1, in Å | moments at x = 0 and 1, in μB | Bader charges likewise", "nearest_atoms": ["C1 | 0.66 0.02 0.01 | 0.71 0.08 0.28 | 0.00 0.01 | 1.08 1.15", "Mg1 | -1.91 0.32 -0.96 | 0.48 -0.17 1.61 | 0.00 0.12 | 1.78 1.76", "Si1 | 1.55 -1.47 1.29 | 0.29 -0.11 -0.04 | 0.00 0.01 | 3.18 3.24", "O1 | 1.49 0.68 -0.84 | 0.30 -0.10 -0.02 | 0.00 0.00 | -1.44 -1.40", "O2 | -0.36 0.91 0.53 | 0.89 -0.21 0.45 | 0.00 0.08 | -1.42 -1.35", "O3 | -0.28 -0.81 -0.80 | -0.58 -0.07 0.01 | 0.00 0.00 | -1.44 -1.66", "O4 | -3.77 1.07 -1.36 | -0.06 -0.08 -0.06 | 0.00 0.00 | -1.70 -1.68", "O5 | -1.82 1.94 -2.57 | -0.02 0.13 -0.08 | 0.00 0.00 | -1.69 -1.68", "O6 | -1.82 -1.20 -2.69 | 0.09 -0.31 -0.53 | 0.00 0.00 | -1.68 -1.68", "Si2 | -0.61 2.25 1.55 | -0.18 0.52 0.05 | 0.00 0.50 | 3.35 2.55", "O7 | -1.17 3.40 0.59 | -0.23 0.75 0.48 | 0.00 0.08 | -1.68 -1.67", "O8 | -2.02 -1.27 2.42 | 0.22 -0.03 -0.29 | 0.00 0.00 | -1.67 -1.69", "O9 | -1.75 1.84 2.59 | -0.02 0.07 0.02 | 0.00 0.09 | -1.67 -1.70"]}, "curves_in_HSE06": {"columns": "x | Q in u½Å | the cell's energy in eV above its own minimum, of C_O–Mg_Si(+2) | of C_O–Mg_Si(+1). Brackets mark a point that the curve leaves out, as one charge's electrons are changing their state there or before it, and a dash one that wasn't obtained.", "points": ["-0.28 | -3.98 | 2.634 | (4.887)", "-0.21 | -3.06 | 1.431 | (3.707)", "-0.15 | -2.13 | 0.629 | (2.914)", "-0.09 | -1.25 | 0.200 | (2.477)", "0.00 | 0.00 | 0.000 | (2.213)", "0.10 | 1.43 | 0.199 | (2.211)", "0.20 | 2.86 | 0.677 | 2.241", "0.30 | 4.30 | 1.278 | 2.217", "0.40 | 5.73 | 1.863 | 2.208", "0.50 | 7.16 | 2.323 | 2.003", "0.60 | 8.59 | 2.599 | 1.585", "0.70 | 10.02 | 2.707 | 1.062", "0.80 | 11.46 | 2.727 | 0.543", "0.90 | 12.89 | 2.774 | 0.152", "1.00 | 14.32 | 2.968 | 0.000", "1.10 | 15.73 | 3.403 | 0.174", "1.18 | 16.91 | 4.012 | 0.618", "1.27 | 18.15 | 4.937 | 1.414", "1.36 | 19.41 | 6.222 | 2.607"]}, "host_crystal": {"primitive_cell_Å": ["4.9192 0.0000 0.0000", "-2.4596 4.2602 0.0000", "0.0000 0.0000 5.4160"], "supercell_matrix": [[-2, 1, 0], [-2, -3, 0], [2, 1, 2]], "nearest_image_Å": 13, "means_over_directions_in_r²SCAN": {"optical_permittivity": 2.4, "static_permittivity": 4.5, "mean_longitudinal_optical_phonon_meV": 124}, "masses_of_one_band_and_valley_in_HSE06": {"electron": {"density_of_states": 0.49, "harmonic_mean": 0.49}, "hole": {"density_of_states": 4.2, "harmonic_mean": 3.0}}}, "notes_on_the_results": {"notes_with_values_in_HSE06_unless_they_name_another_method": ["In C_O–Mg_Si(+2), Mg has left its site.", "This C_O–Mg_Si(+1) lies 1.23 eV above the lowest that was found at that charge, which is no longer the defect as it's named. The level between the two charges' lowest states is at 3.12 eV from the valence band's edge.", "In C_O–Mg_Si(+1), Mg has left its site.", "In HSE06, DD-r²SCAN, HISS and r²SCAN an atom moves by over 0.6 Å, so one straight vibration describes the change only roughly.", "In DD-r²SCAN an atom ended over 0.25 Å from its start, so the values are for another structure than HSE06's.", "In DD-r²SCAN the level stops moving along the line before it reaches the valence band. An excited state, which an extended curve may follow, or other motions could still take it there, so this doesn't show that holes are captured slowly.", "In DD-r²SCAN and HISS the carrier changes its orbital on the defect between the minima. The curves keep to one orbital, so barriers beyond that change are less sure.", "A level that involves a strongly relaxed state can depend on the cell. "]}, "run_times": ["HSE06 relaxation and search for lower electronic states in our DFT code, 4 runs (144 atoms): 16 to 38 s each on one H100.", "HSE06 in our DFT code: both charges' relaxations, the points of both curves, and the searches for lower electronic states (144 atoms): 175 s on one H100.", "HSE06 relaxation of the perfect supercell, and band edges in the primitive cell, in our DFT code (144 atoms): 15 s on one H200.", "HSE06 electron–phonon couplings with the band edges in our DFT code (144 atoms): 101 s on one H100.", "DD-r²SCAN in our DFT code: both charges' relaxations, the points of both curves, and the searches for lower electronic states (144 atoms): 243 s on one H100.", "DD-r²SCAN relaxation of the perfect supercell, and band edges in the primitive cell, in our DFT code (144 atoms): 14 s on one H200.", "HISS in our DFT code: both charges' relaxations, the points of both curves, and the searches for lower electronic states (144 atoms): 264 s on one H100.", "HISS relaxation of the perfect supercell, and band edges in the primitive cell, in our DFT code (144 atoms): 24 s on one H200.", "r²SCAN in our DFT code: both charges' relaxations, the points of both curves, and the searches for lower electronic states (144 atoms): 928 s on 32 vCPUs (AMD EPYC 9755).", "r²SCAN relaxation of the perfect supercell, and band edges in the primitive cell, in our DFT code (144 atoms): 10 s on 32 vCPUs (AMD EPYC)."]}